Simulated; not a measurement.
{"formula": "Hf4Ta2Al3C3", "space_group": "C2/c", "property": "relaxed structure and formation energy", "method": {"name": "r²SCAN", "program": "dft", "known_error": "On alloys and other crystals with few anions or none in our tests, it missed measured formation enthalpies by 0.05 eV per atom and volumes by 1.5% on average. Its competing phases and elements may have used any of our builds. Put on one zero, their energies agreed within 0.13 meV per atom in nine of ten, but about one magnetic run in fifty ended in another state."}, "notes": ["A learned potential took the relaxation's first steps, and DFT finished it. No distortion of lower symmetry was looked for, except any that an order of spins or orbitals brings, so the crystal may be unstable against one.", "The values with spin–orbit coupling rest on a further run, with no atom moved. All the others leave it out.", "The hull is built from a list of measured and predicted phases of these elements, in the same method. Most of those were relaxed by a learned potential and then loosely by DFT, which in a few left the potential's cell as it was.", "In our tests the cohesive energies of 22 transition metals missed by 0.4 eV per atom on average, and a compound carries its elements' errors in proportion.", "The states at the Fermi level are averaged over about 0.1 eV.", "A label such as Hf1 counts that element's sites, in the structure's order.", "The formation energy is relative to hcp Hf, bcc Ta, fcc Al and graphite.", "Our list of phases has no other structure of this formula, so none was compared."], "structure": {"cell": {"a": 9.602, "b": 5.546, "c": 14.453, "beta": 102.82}, "sites": [["Hf", "8f", 0.1142, 0.0799, 0.0922], ["Hf", "8f", 0.2176, 0.085, 0.4077], ["Ta", "8f", 0.0575, 0.4152, 0.9177], ["Al", "4e", 0, 0.8854, 0.25], ["Al", "8f", 0.1509, 0.4325, 0.2492], ["C", "4c", 0.25, 0.25, 0], ["C", "8f", 0.0821, 0.2533, 0.5]], "relaxed_in": "r²SCAN", "before_relaxation": {"source": "a calculated one from the Open Quantum Materials Database", "space_group": "C2/c", "cell": {"a": 9.632, "b": 5.566, "c": 14.503, "beta": 102.84}, "sites": [["Hf", "8f", 0.1142, 0.0801, 0.0919], ["Hf", "8f", 0.2176, 0.0849, 0.408], ["Ta", "8f", 0.0574, 0.4153, 0.9175], ["Al", "4e", 0, 0.8856, 0.25], ["Al", "8f", 0.1515, 0.4309, 0.249], ["C", "4c", 0.25, 0.25, 0], ["C", "8f", 0.0822, 0.2531, 0.5]]}}, "values": {"formation_energy_eV_per_atom": -0.739, "energy_above_hull_meV_per_atom": 13, "cohesive_energy_eV_per_atom": 6.99, "band_gap_eV": 0.0, "states_at_fermi_level_per_eV_per_atom": 0.28, "unenhanced_sommerfeld_coefficient_mJ_per_K2_per_mol_of_atoms": 0.65, "density_g_per_cm3": 10.56, "volume_Å3_per_atom": 15.63, "magnetic_order": "none", "formation_energy_with_spin_orbit_eV_per_atom": -0.742, "band_gap_with_spin_orbit_eV": 0.0, "states_at_fermi_level_with_spin_orbit_per_eV_per_atom": 0.28, "dimensions_of_bonding": 3, "is_polar": false, "nearest_neighbours_Å": {"Ta–C": 2.17, "Hf–C": 2.26, "Ta–Al": 2.89}, "neighbours": {"Hf1 and Hf2": "3 C at 2.26 to 2.27 Å, 3 Al at 2.95 to 2.96 Å, 4 Ta at 3.08 to 3.24 Å and 5 Hf at 3.18 to 3.23 Å", "Ta": "3 C at 2.17 Å, 3 Al (1 at 2.89 and 2 at 2.90 Å), 1 Ta at 2.99 Å and 8 Hf (2 at 3.08, 4 at 3.19 and 2 at 3.24 Å)", "Al1 and Al2": "2 Ta at 2.89 to 2.90 Å, 2 Al at 2.90 Å and 4 Hf at 2.95 to 2.96 Å", "C1": "2 Ta at 2.17 Å and 4 Hf at 2.27 Å [CTa₂Hf₄ octahedron]", "C2": "2 Ta at 2.17 Å and 4 Hf (2 at 2.26 and 2 at 2.27 Å) [CTa₂Hf₄ octahedron, angles 87 to 94°]"}, "lowest_mixture_of_other_formulas": [{"formula": "Hf6C5", "space_group": "C2/m", "share_of_atoms": 0.393, "formation_energy_eV_per_atom": -1.04, "structure_is_from": "Alexandria"}, {"formula": "HfAl2", "space_group": "P6_3/mmc", "share_of_atoms": 0.357, "formation_energy_eV_per_atom": -0.512, "structure_is_from": "the Materials Project"}, {"formula": "Ta2C", "space_group": "P-3m1", "share_of_atoms": 0.214, "formation_energy_eV_per_atom": -0.698, "structure_is_from": "the Materials Project"}, {"formula": "Ta2Al", "space_group": "P4_2/mnm", "share_of_atoms": 0.036, "formation_energy_eV_per_atom": -0.302, "structure_is_from": "the Materials Project"}], "energy_above_that_mixture_meV_per_atom": 13}, "notes_on_the_results": {"notes": ["Through its 3 C, each Hf shares edges with 2 Hf and 1 Ta, and corners with 5 Hf (Hf–C–Hf 89 to 180°) and 4 Ta. Through its 3 C, Ta shares edges with 2 Hf and 1 Ta, and corners with 8 Hf and 1 Ta (Ta–C–Ta 180°). That count leaves out Al.", "No lower state came from starting with parallel spins."]}, "run_times": {"relaxation_and_ground_state": ["The learned potential PET-MAD, first guess at the structure, which DFT may not use (24 atoms): 11 s on 4 vCPUs (AMD EPYC).", "r²SCAN single point, 5 runs (24 atoms): from 10 s (90 k-points, light settings) to 26 s (90 k-points, spin-polarised, light settings) on 16 vCPUs, summing to 87 s.", "r²SCAN relaxation (24 atoms, 120 k-points, 6 steps): 26 s on 16 vCPUs (AMD EPYC).", "r²SCAN single point with band energies (24 atoms, 120 k-points, bands at 164 k-points): 30 s on 16 vCPUs (AMD EPYC).", "r²SCAN single point with density of states (24 atoms, 54 k-points, 432-point k-mesh for the density of states): 23 s on 16 vCPUs (AMD EPYC).", "r²SCAN+SOC single point with density of states (24 atoms, 54 k-points, 432-point k-mesh for the density of states): 78 s on 16 vCPUs (AMD EPYC).", "Together these used 66 vCPU-minutes."]}}